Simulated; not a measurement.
{"formula": "Bi2O3", "space_group": "P-42_1c", "property": "shifts of the vibrations at Γ with pressure", "method": {"name": "harmonic modes at Γ, from force constants by perturbation theory in r²SCAN, in cells with 2% less and more volume, with the shape and atoms relaxed", "program": "The DFT code, with our own scripts for the modes and their slopes", "known_error": "In our tests on 14 insulators without moments, half of 62 measured slopes, all under 10 cm⁻¹ per GPa, were met within 0.4, and nine in ten within 1.1."}, "notes": ["A Grüneisen parameter is −d ln ν/d ln V, and a slope is that times the frequency over the bulk modulus, both at zero pressure and 0 K.", "Under 50 cm⁻¹ neither a Grüneisen parameter nor a slope counts as a value, since a small error in the forces can change them much.", "In our tests, two codes' Grüneisen parameters differed by up to 0.15 for lines above 170 cm⁻¹, and mostly by up to 0.4 for those from 90 to 150, and none under 90 was compared. For a line near 90 cm⁻¹ that pressure softens fast, they were −5.9 and −4.4.", "Polar modes are taken at their transverse frequencies.", "The vibrations are calculated without spin–orbit coupling, which can shift them with such heavy atoms.", "The remaining notes are on the crystal's structure and ground state.", "A real form can lie above another if it is made at high pressure or temperature. DFT can also misrank two forms, as r²SCAN puts rutile above anatase, and hcp Co above bcc.", "With spin–orbit coupling a gap in r²SCAN is usually too narrow, so it needn't be nearer the real one than the gap without."], "values": {"highest_mode_slope_cm-1_per_GPa": 4.4, "highest_mode_gruneisen_parameter": 0.24, "least_gruneisen_parameter_of_modes_from_50_cm-1": -1.0, "modes": [{"frequency_cm-1": 30, "symmetry": "B1", "allowed_in": "Raman", "gruneisen_parameter": null, "slope_cm-1_per_GPa": null, "kinetic_energy_and_motion": "Bi 88%"}, {"frequency_cm-1": 48, "symmetry": "E", "allowed_in": "Raman and infrared", "gruneisen_parameter": null, "slope_cm-1_per_GPa": null, "kinetic_energy_and_motion": "Bi 96%"}, {"frequency_cm-1": 51, "symmetry": "A1", "allowed_in": "Raman", "gruneisen_parameter": -1.0, "slope_cm-1_per_GPa": -1.4, "kinetic_energy_and_motion": "Bi 95%"}, {"frequency_cm-1": 60, "symmetry": "E", "allowed_in": "Raman and infrared", "gruneisen_parameter": 1.6, "slope_cm-1_per_GPa": 2.8, "kinetic_energy_and_motion": "Bi 82%, O 18%"}, {"frequency_cm-1": 71, "symmetry": "E", "allowed_in": "Raman and infrared", "gruneisen_parameter": 1.5, "slope_cm-1_per_GPa": 3.0, "kinetic_energy_and_motion": "Bi 88%"}, {"frequency_cm-1": 71, "symmetry": "A2", "allowed_in": "neither Raman nor infrared", "gruneisen_parameter": -0.8, "slope_cm-1_per_GPa": -1.7, "kinetic_energy_and_motion": "Bi 87%"}, {"frequency_cm-1": 79, "symmetry": "B1", "allowed_in": "Raman", "gruneisen_parameter": -0.1, "slope_cm-1_per_GPa": -0.1, "kinetic_energy_and_motion": "Bi 94%"}, {"frequency_cm-1": 86, "symmetry": "A1", "allowed_in": "Raman", "gruneisen_parameter": 2.7, "slope_cm-1_per_GPa": 6.7, "kinetic_energy_and_motion": "Bi 85%"}, {"frequency_cm-1": 87, "symmetry": "E", "allowed_in": "Raman and infrared", "gruneisen_parameter": 1.1, "slope_cm-1_per_GPa": 2.7, "kinetic_energy_and_motion": "Bi 58%, O 42%"}, {"frequency_cm-1": 101, "symmetry": "E", "allowed_in": "Raman and infrared", "gruneisen_parameter": 0.4, "slope_cm-1_per_GPa": 1.1, "kinetic_energy_and_motion": "Bi 82%, O 18%"}, {"frequency_cm-1": 120, "symmetry": "A2", "allowed_in": "neither Raman nor infrared", "gruneisen_parameter": 0.8, "slope_cm-1_per_GPa": 2.8, "kinetic_energy_and_motion": "Bi 85%, O 15%"}, {"frequency_cm-1": 120, "symmetry": "B2", "allowed_in": "Raman and infrared", "gruneisen_parameter": 0.7, "slope_cm-1_per_GPa": 2.4, "kinetic_energy_and_motion": "Bi 79%, O 21%"}, {"frequency_cm-1": 123, "symmetry": "B1", "allowed_in": "Raman", "gruneisen_parameter": 0.5, "slope_cm-1_per_GPa": 1.6, "kinetic_energy_and_motion": "Bi 89%"}, {"frequency_cm-1": 126, "symmetry": "A1", "allowed_in": "Raman", "gruneisen_parameter": 0.9, "slope_cm-1_per_GPa": 3.2, "kinetic_energy_and_motion": "Bi 86%"}, {"frequency_cm-1": 145, "symmetry": "B2", "allowed_in": "Raman and infrared", "gruneisen_parameter": 0.9, "slope_cm-1_per_GPa": 3.8, "kinetic_energy_and_motion": "Bi 76%, O 24%"}, {"frequency_cm-1": 161, "symmetry": "E", "allowed_in": "Raman and infrared", "gruneisen_parameter": 1.1, "slope_cm-1_per_GPa": 4.9, "kinetic_energy_and_motion": "O 67%, Bi 33%"}, {"frequency_cm-1": 162, "symmetry": "A1", "allowed_in": "Raman", "gruneisen_parameter": 0.7, "slope_cm-1_per_GPa": 3.1, "kinetic_energy_and_motion": "O 86%"}, {"frequency_cm-1": 166, "symmetry": "A2", "allowed_in": "neither Raman nor infrared", "gruneisen_parameter": 0.8, "slope_cm-1_per_GPa": 4.1, "kinetic_energy_and_motion": "Bi 90%"}, {"frequency_cm-1": 175, "symmetry": "A2", "allowed_in": "neither Raman nor infrared", "gruneisen_parameter": -0.79, "slope_cm-1_per_GPa": -4.0, "kinetic_energy_and_motion": "O 68%, Bi 32%"}, {"frequency_cm-1": 180, "symmetry": "E", "allowed_in": "Raman and infrared", "gruneisen_parameter": 0.38, "slope_cm-1_per_GPa": 2.0, "kinetic_energy_and_motion": "O 67%, Bi 33%"}, {"frequency_cm-1": 181, "symmetry": "B1", "allowed_in": "Raman", "gruneisen_parameter": -0.25, "slope_cm-1_per_GPa": -1.3, "kinetic_energy_and_motion": "O 77%, Bi 23%"}, {"frequency_cm-1": 187, "symmetry": "B2", "allowed_in": "Raman and infrared", "gruneisen_parameter": 0.37, "slope_cm-1_per_GPa": 2.0, "kinetic_energy_and_motion": "O 71%, Bi 29%"}, {"frequency_cm-1": 224, "symmetry": "E", "allowed_in": "Raman and infrared", "gruneisen_parameter": 0.49, "slope_cm-1_per_GPa": 3.1, "kinetic_energy_and_motion": "O 96%"}, {"frequency_cm-1": 237, "symmetry": "E", "allowed_in": "Raman and infrared", "gruneisen_parameter": 0.35, "slope_cm-1_per_GPa": 2.4, "kinetic_energy_and_motion": "O 83%, Bi 17%"}, {"frequency_cm-1": 263, "symmetry": "B1", "allowed_in": "Raman", "gruneisen_parameter": 1.16, "slope_cm-1_per_GPa": 8.8, "kinetic_energy_and_motion": "O 99%; stretches Bi–O"}, {"frequency_cm-1": 270, "symmetry": "E", "allowed_in": "Raman and infrared", "gruneisen_parameter": 1.03, "slope_cm-1_per_GPa": 8.0, "kinetic_energy_and_motion": "O 96%; stretches Bi–O"}, {"frequency_cm-1": 280, "symmetry": "A1", "allowed_in": "Raman", "gruneisen_parameter": 1.46, "slope_cm-1_per_GPa": 11.7, "kinetic_energy_and_motion": "O 98%; stretches Bi–O"}, {"frequency_cm-1": 311, "symmetry": "B2", "allowed_in": "Raman and infrared", "gruneisen_parameter": 0.02, "slope_cm-1_per_GPa": 0.2, "kinetic_energy_and_motion": "O 82%, Bi 18%"}, {"frequency_cm-1": 316, "symmetry": "A1", "allowed_in": "Raman", "gruneisen_parameter": 0.13, "slope_cm-1_per_GPa": 1.2, "kinetic_energy_and_motion": "O 85%, Bi 15%"}, {"frequency_cm-1": 332, "symmetry": "B2", "allowed_in": "Raman and infrared", "gruneisen_parameter": -0.11, "slope_cm-1_per_GPa": -1.1, "kinetic_energy_and_motion": "O 94%; stretches Bi–O"}, {"frequency_cm-1": 360, "symmetry": "E", "allowed_in": "Raman and infrared", "gruneisen_parameter": -0.26, "slope_cm-1_per_GPa": -2.7, "kinetic_energy_and_motion": "O 97%; stretches Bi–O"}, {"frequency_cm-1": 391, "symmetry": "A2", "allowed_in": "neither Raman nor infrared", "gruneisen_parameter": 0.72, "slope_cm-1_per_GPa": 8.1, "kinetic_energy_and_motion": "O 99%; stretches Bi–O"}, {"frequency_cm-1": 459, "symmetry": "B1", "allowed_in": "Raman", "gruneisen_parameter": 0.81, "slope_cm-1_per_GPa": 10.7, "kinetic_energy_and_motion": "O 97%"}, {"frequency_cm-1": 467, "symmetry": "E", "allowed_in": "Raman and infrared", "gruneisen_parameter": 0.63, "slope_cm-1_per_GPa": 8.5, "kinetic_energy_and_motion": "O 98%; stretches Bi–O"}, {"frequency_cm-1": 477, "symmetry": "A1", "allowed_in": "Raman", "gruneisen_parameter": 0.01, "slope_cm-1_per_GPa": 0.2, "kinetic_energy_and_motion": "O 98%; stretches Bi–O"}, {"frequency_cm-1": 487, "symmetry": "A2", "allowed_in": "neither Raman nor infrared", "gruneisen_parameter": 0.71, "slope_cm-1_per_GPa": 9.9, "kinetic_energy_and_motion": "O 97%; stretches Bi–O"}, {"frequency_cm-1": 495, "symmetry": "A2", "allowed_in": "neither Raman nor infrared", "gruneisen_parameter": 0.51, "slope_cm-1_per_GPa": 7.3, "kinetic_energy_and_motion": "O 96%; stretches Bi–O"}, {"frequency_cm-1": 506, "symmetry": "E", "allowed_in": "Raman and infrared", "gruneisen_parameter": 0.29, "slope_cm-1_per_GPa": 4.2, "kinetic_energy_and_motion": "O 97%; stretches Bi–O"}, {"frequency_cm-1": 553, "symmetry": "B2", "allowed_in": "Raman and infrared", "gruneisen_parameter": 0.28, "slope_cm-1_per_GPa": 4.5, "kinetic_energy_and_motion": "O 98%; stretches Bi–O"}, {"frequency_cm-1": 558, "symmetry": "B1", "allowed_in": "Raman", "gruneisen_parameter": 0.02, "slope_cm-1_per_GPa": 0.4, "kinetic_energy_and_motion": "O 97%; stretches Bi–O"}, {"frequency_cm-1": 612, "symmetry": "E", "allowed_in": "Raman and infrared", "gruneisen_parameter": 0.29, "slope_cm-1_per_GPa": 5.1, "kinetic_energy_and_motion": "O 97%; stretches Bi–O"}, {"frequency_cm-1": 634, "symmetry": "E", "allowed_in": "Raman and infrared", "gruneisen_parameter": 0.24, "slope_cm-1_per_GPa": 4.4, "kinetic_energy_and_motion": "O 97%; stretches Bi–O"}], "bulk_modulus_GPa": 35, "percent_change_of_axes_for_1_percent_of_volume": {"a": 0.33, "c": 0.34}}, "measured": ["Measured: bulk modulus 38 GPa (powder, synchrotron X-ray diffraction in a diamond anvil cell)."], "structure": {"cell": {"a": 7.851, "c": 5.637}, "sites": [["Bi", "8e", 0.0271, 0.2586, 0.243], ["O", "4d", 0, 0.5, 0.4018], ["O", "8e", 0.1794, 0.2111, 0.5467]], "relaxed_in": "r²SCAN", "starting_structure": "a measured one from the Crystallography Open Database"}, "ground_state": {"method": "r²SCAN", "program": "dft", "energy_above_hull_meV_per_atom": 8, "magnetic_order": "none"}, "notes_on_the_results": {"notes": ["A separate calculation of its harmonic spectrum, by frozen waves, found no imaginary mode at its own wavevectors.", "The remaining notes are on the crystal's structure and ground state.", "The crystal lies 8 meV per atom above another structure of this formula, a measured one (COD 1526458) in space group P2_1/c.", "Without spin–orbit coupling, a wide gap in r²SCAN of an oxide of Bi is typically within about 10% of the measured edge of absorption."]}, "run_times": {"this_property": ["r²SCAN relaxation in a fixed cell, 5 runs (20 atoms, 175 k-points): from 18 s (3 steps) to 40 s (6 steps) on 16 vCPUs (AMD EPYC), summing to 2.3 min.", "r²SCAN DFPT Γ-point phonons with their ground state, 3 runs (20 atoms, 48 k-points): 61 to 65 s each on 16 vCPUs (AMD EPYC), summing to 3.1 min.", "Together these used 87 vCPU-minutes."]}}